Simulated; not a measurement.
{"formula": "C16H16O2S", "space_group": "P-1", "property": "spin–orbit splittings at the band edges", "method": {"name": "r²SCAN with spin–orbit coupling", "program": "dft", "known_error": "In our tests on 11 semiconductors with no atom heavier than tellurium, r²SCAN's split-off energies were typically 5% under the measured ones (in Carrier and Wei, arXiv:cond-mat/0403409), while its gaps are usually too narrow, and its spin splittings have had only one test against measurement (Sakano et al., arXiv:1205.3005)."}, "notes": ["The bands, and so the gap, were made self-consistent with spin–orbit coupling, with no atom moved.", "The crystal has an inversion, which with time reversal keeps every level twofold, so no band's spins are split.", "Coordinates of k are in the reciprocal axes of the conventional cell.", "The remaining notes are on the crystal's structure and ground state.", "In a crystal of molecules, the gap in r²SCAN+rVV10 was typically 35 to 45% narrower than by G₀W₀ in our tests."], "structure": {"cell": {"a": 7.464, "b": 8.013, "c": 11.378, "alpha": 85.6, "beta": 83.23, "gamma": 71.89}, "sites": [["C", "2i", 0.0401, 0.4417, 0.2149], ["C", "2i", 0.0661, 0.709, 0.0517], ["C", "2i", 0.1128, 0.3067, 0.9075], ["C", "2i", 0.1275, 0.4417, 0.8225], ["C", "2i", 0.2151, 0.4595, 0.1726], ["C", "2i", 0.2299, 0.5946, 0.0912], ["C", "2i", 0.2395, 0.9971, 0.3492], ["C", "2i", 0.237, 0.7051, 0.4436], ["C", "2i", 0.2516, 0.8723, 0.455], ["C", "2i", 0.246, 0.4025, 0.5194], ["C", "2i", 0.2571, 0.5818, 0.5377], ["C", "2i", 0.2781, 0.9176, 0.5656], ["C", "2i", 0.2801, 0.1799, 0.9535], ["C", "2i", 0.2945, 0.7996, 0.6638], ["C", "2i", 0.2893, 0.629, 0.6485], ["C", "2i", 0.307, 0.8654, 0.7815], ["H", "2i", 0.0316, 0.3361, 0.2784], ["H", "2i", 0.0731, 0.8148, -0.0118], ["H", "2i", 0.0937, 1.0476, 0.3258], ["H", "2i", 0.1361, 0.3705, 0.5808], ["H", "2i", 0.168, 0.9525, 0.8141], ["H", "2i", 0.2862, 0.1085, 0.3662], ["H", "2i", 0.2143, 0.6684, 0.3578], ["H", "2i", 0.2136, 0.3947, 0.4294], ["H", "2i", 0.2862, 0.0483, 0.577], ["H", "2i", 0.3416, 0.367, 0.2045], ["H", "2i", 0.3668, 0.6104, 0.0603], ["H", "2i", 0.4053, 0.9431, 0.7733], ["H", "2i", 0.3268, 0.9301, 0.2725], ["H", "2i", 0.3803, 0.3023, 0.5338], ["H", "2i", 0.3685, 0.969, 0.0479], ["H", "2i", 0.3495, 0.7598, 0.8483], ["O", "2i", 0.2453, 0.0575, 0.029], ["O", "2i", 0.4429, 0.1852, 0.9227], ["S", "2i", 0.3486, 0.4628, 0.763]], "relaxed_in": "r²SCAN+rVV10", "starting_structure": "a measured one from the Crystallography Open Database"}, "values": {"r²SCAN_gap_without_the_coupling_eV": 2.7, "r²SCAN_gap_with_the_coupling_eV": 2.7, "valence_top_at": "near k = (0.17, 0.33, 0.42)", "conduction_bottom_at": "zone-boundary point k = (0.5, 0, 0.5)", "valence_spin_splitting_meV": 0, "valence_spin_splitting_coefficient_α_eV_Å": 0, "conduction_spin_splitting_meV": 0, "conduction_spin_splitting_coefficient_α_eV_Å": 0}, "ground_state": {"method": "r²SCAN+rVV10", "program": "dft", "energy_above_hull_meV_per_atom": 130, "magnetic_order": "none"}, "notes_on_the_results": {"notes": ["Without the coupling, neither edge is a threefold level that lies clear of the other bands, so no split-off energy is given.", "The remaining notes are on the crystal's structure and ground state.", "Its volume ends 7% smaller than in the measured structure from which it began. The calculation leaves out thermal and zero-point expansion."]}, "run_times": {"this_property": ["r²SCAN single point, 2 runs (70 atoms): 15 s (18 k-points) and 42 s (75 k-points) on 16 vCPUs (Intel Xeon).", "r²SCAN single point with band energies, 2 runs (70 atoms, 18 k-points): 17 s (bands at 22 k-points) and 21 s (bands at 96 k-points) on 16 vCPUs.", "r²SCAN+SOC single point with band energies (70 atoms, 18 k-points, with a search for the band edges over many further k-points): 17 s on 16 vCPUs (AMD EPYC).", "Together these used 30 vCPU-minutes."]}}